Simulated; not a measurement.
{"formula": "KMoH2Br8", "space_group": "P-1", "property": "effective masses", "method": {"name": "r²SCAN+U+rVV10 without spin–orbit coupling or phonons, as the bare bands' conductivity masses, averaged over each edge's carriers at 300 K", "program": "The DFT code and BoltzTraP2 26.3.1", "known_error": "We have no test on magnets, whose masses depend strongly on the functional and the U."}, "notes": ["A carrier's mass is the harmonic mean over directions.", "The distance to the next band is the least at one k-point, among the states within 0.1 eV of the edge.", "A density-of-states mass is that of one band with both spins which would hold as many carriers.", "The moments are held in their order, which a real crystal may have lost at 300 K. Another order, even of nearly the same energy, can halve or double a heavy mass.", "Values are capped at 50 mₑ. A heavier mass is only rough, and the interpolation's noise can make it far too light.", "These masses can depend strongly on the U, and with the same U two codes differed by a quarter in one of our tests. Real carriers in such a crystal may hop as small polarons, which are left out.", "Coordinates of k are in the reciprocal axes of the conventional cell.", "The remaining notes are on the crystal's structure and ground state.", "r²SCAN+U+rVV10 can choose the wrong magnetic order, or give one to a crystal that really has none."], "caution": "Some of these results are doubtful; see the notes after them.", "structure": {"cell": {"a": 6.549, "b": 6.623, "c": 8.532, "alpha": 71.86, "beta": 80.57, "gamma": 80.98}, "sites": [["K", "1a", 0, 0, 0], ["Mo", "1g", 0, 0.5, 0.5], ["H", "2i", 0.4629, 0.272, 0.2228], ["Br", "2i", 0.0457, 0.5206, 0.7824], ["Br", "2i", 0.1515, 0.8472, 0.3709], ["Br", "2i", 0.3575, 0.2992, 0.4833], ["Br", "2i", 0.5079, 0.209, 0.0707]], "relaxed_in": "r²SCAN+U+rVV10 (U = 2.7 eV on Mo)", "starting_structure": "a calculated one from the Alexandria database"}, "values": {"electron_mass_mₑ": 0.81, "electron_masses_by_direction_mₑ": {"at 4° from a": 0.35, "at 5° from b": 1.1, "normal to the ab plane": "over 50"}, "electron_density_of_states_mass_mₑ": 1.0, "effective_density_of_conduction_states_at_300_K_per_cm3": 2.6e+19, "conduction_bottom_at": "Γ", "distance_to_the_next_conduction_band_of_its_spin_eV": 0.41, "distance_to_the_conduction_bottom_of_the_other_spin_eV": 1.51, "hole_mass_mₑ": 1.4, "hole_masses_by_direction_mₑ": {"at 13° from a": 0.64, "at 18° from the normal to the ac plane": 2.3, "at 5° from the normal to the ab plane": 10}, "hole_density_of_states_mass_mₑ": 1.6, "effective_density_of_valence_states_at_300_K_per_cm3": 5.1e+19, "valence_top_at": "Γ", "distance_to_the_next_valence_band_of_its_spin_eV": 0.0, "distance_to_the_valence_top_of_the_other_spin_eV": 0.12}, "ground_state": {"method": "r²SCAN+U+rVV10", "program": "dft", "energy_above_hull_meV_per_atom": 97, "magnetic_order": "ferromagnetic", "kind_of_order_is_decided_in_this_method": false}, "notes_on_the_results": {"notes": ["Electrons, whose edge lies at Γ: 0.35 mₑ at 4° from a, 1.14 at 5° from b and 100 normal to the ab plane, with a harmonic mean of 0.81. Their density-of-states mass, that of one band with both spins which would hold as many carriers as all their valleys do, is 1.02 mₑ. At the edge's own wavevector, the next band of its spin lies 0.51 eV higher. Among the states within 0.1 eV of the edge, that vertical distance falls to about 0.41 eV. The other spin's edge lies about 1.51 eV higher.", "HSE06 puts the conduction bottom at zone-boundary point k = (0, 0, 0.5), so the electrons' masses may differ from these.", "HSE06 puts the valence top near k = (0.06, −0.17, 0.11), so the holes' masses may differ from these.", "The gap of these bands, 0.28 eV, is well under HSE06's, 1.12, so their edges may be other states than the real ones, or have other shapes.", "The remaining notes are on the crystal's structure and ground state.", "The crystal's strongest bonds, judged by their lengths, formed chains before its relaxation, and now form a three-dimensional network.", "The magnetic order is undecided, since the lowest states are too close to rank with confidence.", "The gap in r²SCAN+U+rVV10 may be too narrow, but a U on Mo or W can also open a gap in a crystal that is really a metal."]}, "run_times": {"this_property": ["r²SCAN+U+rVV10 single point with band energies, 5 runs (12 atoms, 120 k-points, spin-polarised): from 21 s (bands at 85 k-points) to 80 s (bands at 286 k-points) on 16 vCPUs (Intel Xeon), summing to 3.7 min.", "BoltzTraP2, band interpolation and Boltzmann transport (12 atoms, 11 bands, 611 irreducible k-points): 13 s on 4 vCPUs (AMD EPYC).", "Together these used 60 vCPU-minutes."]}}